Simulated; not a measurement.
{"formula": "Nb3MoGa", "space_group": "Imma", "property": "electric field gradients and quadrupole couplings", "method": {"name": "r²SCAN", "program": "dft", "known_error": "In our tests on 74 crystals, 83 quadrupole couplings of various elements lay typically 10% from the measured ones, and within 25% four times in five, though small ones can be far off."}, "notes": ["The gradients are for atoms at rest. Vzz is the tensor's principal value of largest size. A coupling is the size of eQVzz/h, for the isotope's tabulated quadrupole moment Q (Stone, IAEA, INDC(NDS)-0833, 2021). A site's number counts its element's sites in the structure's order."], "caution": "Some of these results are doubtful; see the notes after them.", "values": {"sites": {"Nb1": {"Vzz_1e21_V_per_m2": 1.33, "asymmetry": 0.07, "isotope": "93Nb", "quadrupole_coupling_size_MHz": 10.3, "highest_NQR_line_MHz": 1.71}, "Nb2": {"Vzz_1e21_V_per_m2": -1.02, "asymmetry": 0.98, "isotope": "93Nb", "quadrupole_coupling_size_MHz": 7.87, "highest_NQR_line_MHz": 1.2}, "Nb3": {"Vzz_1e21_V_per_m2": 1.9, "asymmetry": 0.71, "isotope": "93Nb", "quadrupole_coupling_size_MHz": 14.7, "highest_NQR_line_MHz": 2.34}, "Mo": {"Vzz_1e21_V_per_m2": 0.58, "asymmetry": 0.11, "isotope": "95Mo", "quadrupole_coupling_size_MHz": 0.306, "highest_NQR_line_MHz": 0.092}, "Ga1": {"Vzz_1e21_V_per_m2": -2.0, "asymmetry": 0.78, "Vzz_axis": "along b (towards a neighbouring Nb)", "isotope": "69Ga", "quadrupole_coupling_size_MHz": 8.26, "highest_NQR_line_MHz": 4.53}, "Ga2": {"Vzz_1e21_V_per_m2": -0.95, "asymmetry": 0.84, "Vzz_axis": "along b (towards a neighbouring Mo)", "isotope": "69Ga", "quadrupole_coupling_size_MHz": 3.95, "highest_NQR_line_MHz": 2.19}}}, "structure": {"cell": {"a": 4.731, "b": 15.029, "c": 9.483}, "sites": [["Nb", "8h", 0, 0.0507, 0.1276], ["Nb", "8h", 0, 0.1538, 0.8725], ["Nb", "8h", 0, 0.1546, 0.3776], ["Mo", "8h", 0, 0.0543, 0.6235], ["Ga", "4e", 0, 0.25, 0.1249], ["Ga", "4e", 0, 0.25, 0.6249]], "relaxed_in": "r²SCAN", "starting_structure": "a calculated one from the Alexandria database"}, "ground_state": {"method": "r²SCAN", "program": "dft", "energy_above_hull_meV_per_atom": 105, "magnetic_order": "none"}, "notes_on_the_results": {"notes": ["By Löwdin's projections, Ga1's p orbital along the axis of Vzz holds 0.88 electrons, and the two across it 0.79 each on average; Ga2's p orbital along the axis of Vzz holds 0.87 electrons, and the two across it 0.80 each on average. These counts move charge from anions to cations, so they compare only between sites with like neighbours, and to about 0.03 electron. In our tests an imbalance of under 0.2 electron followed the gradient poorly.", "At Nb1, Nb2, Nb3 and Mo, a coarser mesh of k-points may change the gradient by up to a quarter, or by 0.04 × 10²¹ V/m² where it is small.", "Where the asymmetry is near 1, Vzz's sign and axis say little."]}, "run_times": {"this_property": ["r²SCAN single point with electric field gradients, 2 runs (20 atoms): 25 s (540 k-points) and 26 s (288 k-points) on 16 vCPUs (Intel Xeon).", "r²SCAN single point (20 atoms, 288 k-points): 14 s on 16 vCPUs (AMD EPYC).", "Together these used 17 vCPU-minutes."]}}